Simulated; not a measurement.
{"material": "amorphous SiO₂/largely crystalline HfO₂ with an oxide layer of 75% Dy and 25% Cs", "family": "dipole layers between amorphous silica and largely crystalline hafnia", "design": {"dopant": "Dy", "codopant": "Cs", "share": 25}, "added_cations_1e14_per_cm2": {"Cs": 1.81, "Dy": 5.44}, "method": "Learned potentials made this structure. NEP89 quenched the two films, and PET-MAD relaxed them, and then, with every mass set to 25 u, melted the middle of the stack at 5000 K, held it at 3200 K for 4.5 ps, cooled it to 1400 K in 9 ps and then to 100 K, and relaxed it. r²SCAN in our DFT code at 500 eV (PAW, Γ point, dipole correction) then relaxed it for up to 12 steps, towards 0.12 eV/Å. Atoms tagged 0 stayed where the potentials put them, and those tagged 2 moved as one body. The undoped stacks' and crystalline oxides' values were calculated beforehand in our DFT code, with the same PAW files. A threshold shift is the vacuum step of a blank, which is the same stack with a layer of HfO₂, less this stack's. The learned potential is poor for open 4f shells, so it melted Y in place of Dy, and only the DFT relaxation tells the two apart. There Dy is trivalent, with its 4f electrons held in the core, so their levels are left out of the gap.", "check_against_measurements": "This method missed its check: for six elements, differences between mean shifts were 0.32 V off, where 0.25 was allowed and predicting no change gives 0.44. That supports a large change's direction, and not its size. The other quantities are unchecked. No measured shift was compared for Cs. Measured with Dy alone, in other stacks: about −0.25 V from a 1 nm cap, of which an unknown share reached the interface (Van Elshocht et al., Journal of Vacuum Science and Technology B 27, 209, 2009).", "limits": "There is no silicon channel, gate metal or fixed charge, and the layer was put at the interface by hand. The potentials have no explicit long-range electrostatics. PET-MAD's energies favour large dipoles more than r²SCAN's do, so it probably exaggerates differences between layers. The slab's free faces can set its gap. The melt's height is fixed by an assumed volume for each oxide, which the added thickness mostly repeats.", "note": "This is one small glass. Its step scatters from glass to glass by 0.6 to 1.2 V, depending on the layer, so only the mean of many is a prediction. A state's shares are as our DFT code divides it among the atoms, and another division would give other shares.", "caution": "Some of these results are doubtful; see the notes after them.", "zero_of_the_shifts": "The blank only adds HfO₂ to HfO₂, which should shift nothing, yet its vacuum step lies 0.26 ± 0.05 V from that of the stack with no layer, for an unknown cause. So the zero of these shifts is unsure by about that much, and those from the blank were mostly more negative than the measured ones.", "threshold_shift_of_all_cells_V": {"mean": -0.76, "standard_error": 0.079, "cells": 125, "mean_from_the_stack_with_no_layer": -0.489}, "r2SCAN": {"vacuum_step_hafnia_less_silica_eV": -0.377, "slab_gap_eV": 4.234, "highest_filled_state_shares": {"O": 0.95, "Si": 0.0, "Hf": 0.05, "Dy": 0.0, "Cs": 0.0}, "lowest_empty_state_shares": {"O": 0.58, "Si": 0.04, "Hf": 0.24, "Dy": 0.08, "Cs": 0.07}, "threshold_shift_V": -1.263, "largest_force_left_eV_per_angstrom": 0.114, "dopants": {"Cs": {"effective_coordination_number": 6.43, "oxygen_bond_angstrom": 3.15, "share_of_its_oxygens_on_Si": 0.64, "share_of_its_oxygens_on_Hf": 0.36}, "Dy": {"effective_coordination_number": 4.91, "oxygen_bond_angstrom": 2.232, "share_of_its_oxygens_on_Si": 0.26, "share_of_its_oxygens_on_Hf": 0.7}}, "Si_O_Si_bridges": 44, "oxygens_on_one_Si": 8, "O_O_bonds": 0}, "HSE06_on_that_structure": {"vacuum_step_hafnia_less_silica_eV": -0.46, "slab_gap_eV": 5.235}, "structure_from_the_learned_potentials": {"cell_angstrom": [10.5, 10.5, 30.0], "elements": "O O Si O Si O Si O O O O Si O Si O O Si O O O O O O Si O O O O Si O O O Si Si Si O O Si O O Si O Si O O Si Si O O Si O Si Si O Si Si O O O O O O O O O O O Si O O Si Si O O Hf Hf O O O Hf Hf O O O O Hf Hf O Hf O Hf Hf O O O O O O O Hf Hf O O O O O O O O O Hf Hf O O O Hf Hf O O Hf O Hf O O O O Hf O Hf Hf O Hf Hf O O O O O Hf O Hf O O O O O Dy O Cs O O O Dy O Dy O Cs O Dy Dy O Dy", "tags": "000011001110110101010000001100001000010110110011101011110100011001001010111221221112122122212111212211112111122112121222212221112221122212121221111111111111111111", "positions_angstrom": [[2.664, 7.051, 7.708], [5.564, 3.476, 8.179], [6.219, 0.589, 7.209], [2.446, 10.055, 9.119], [4.326, 4.534, 12.012], [5.965, 0.716, 10.746], [6.163, 3.412, 6.679], [1.375, 8.033, 5.675], [6.628, 0.111, 13.321], [6.799, 6.824, 10.306], [9.803, 8.7, 11.963], [8.824, 4.387, 7.497], [5.219, 5.941, 12.038], [9.683, 2.454, 11.342], [7.292, 1.156, 8.321], [0.674, 6.602, 12.374], [5.41, 6.345, 6.185], [4.13, 7.175, 10.018], [6.736, 7.254, 5.876], [0.197, 10.336, 10.114], [0.376, 8.959, 7.927], [8.032, 5.595, 8.177], [9.531, 3.603, 8.737], [0.558, 3.048, 8.759], [3.46, 4.846, 8.758], [6.916, 9.828, 6.475], [9.508, 3.357, 12.63], [8.289, 2.184, 10.526], [0.179, 8.973, 6.328], [4.008, 6.889, 5.491], [3.392, 2.081, 8.78], [5.607, 4.732, 5.862], [1.942, 5.99, 13.255], [7.649, 8.38, 6.667], [3.836, 6.4, 8.635], [9.908, 4.815, 6.356], [5.872, 1.86, 6.212], [9.569, 10.114, 11.209], [5.21, 6.528, 7.784], [1.202, 7.956, 10.218], [3.149, 7.387, 15.775], [7.77, 8.082, 8.277], [5.407, 7.23, 11.038], [9.369, 6.781, 10.192], [9.162, 8.438, 6.029], [3.307, 0.58, 8.157], [8.009, 6.817, 9.252], [9.817, 0.918, 12.171], [4.754, 0.996, 15.749], [0.934, 4.253, 6.251], [2.803, 5.125, 12.186], [4.21, 3.451, 9.043], [7.372, 0.956, 9.964], [4.116, 0.355, 12.636], [1.087, 9.285, 9.302], [5.519, 10.332, 12.101], [0.987, 2.714, 5.629], [4.519, 3.657, 10.636], [1.383, 4.032, 7.78], [1.86, 5.415, 5.618], [4.829, 0.07, 7.905], [0.532, 2.755, 10.4], [8.168, 10.099, 10.434], [2.594, 0.757, 6.702], [7.766, 3.491, 6.697], [1.205, 5.084, 14.334], [0.278, 0.039, 5.822], [2.464, 6.873, 6.088], [5.522, 8.696, 11.724], [0.528, 1.597, 8.011], [0.008, 7.42, 11.17], [1.073, 1.298, 6.481], [3.016, 0.46, 18.452], [10.056, 3.645, 20.875], [8.675, 5.26, 20.392], [2.393, 8.595, 24.088], [0.923, 8.598, 22.694], [4.492, 6.813, 20.708], [8.894, 8.606, 22.487], [2.395, 1.593, 24.087], [8.742, 8.61, 20.383], [2.536, 3.012, 20.226], [7.569, 6.976, 19.754], [1.248, 10.346, 24.509], [0.404, 1.564, 18.723], [2.394, 5.091, 24.085], [10.311, 3.344, 22.972], [9.883, 3.502, 15.801], [7.648, 5.097, 24.072], [3.692, 6.844, 24.458], [5.057, 6.846, 22.982], [3.734, 1.409, 20.271], [3.691, 10.344, 24.463], [7.409, 3.787, 19.859], [9.986, 6.946, 20.766], [8.735, 0.415, 15.777], [8.894, 1.596, 22.49], [1.39, 2.022, 14.643], [0.926, 5.094, 22.689], [5.055, 10.345, 22.985], [0.801, 3.434, 19.358], [9.718, 9.092, 18.463], [4.978, 10.368, 20.868], [2.386, 10.441, 20.821], [3.64, 8.599, 22.502], [6.731, 5.001, 17.044], [10.184, 10.064, 20.851], [5.031, 3.089, 20.898], [5.311, 1.722, 18.749], [6.169, 8.597, 22.689], [5.058, 3.344, 22.982], [3.659, 4.856, 20.381], [9.678, 5.033, 18.666], [6.172, 1.594, 22.695], [1.803, 6.939, 16.572], [10.313, 6.846, 22.971], [4.352, 10.09, 17.266], [8.944, 6.849, 24.44], [6.501, 10.343, 24.507], [7.646, 8.597, 24.074], [8.897, 5.098, 22.487], [3.682, 8.707, 20.346], [1.247, 3.346, 24.509], [8.943, 10.348, 24.45], [3.644, 1.592, 22.501], [1.975, 8.388, 19.298], [6.715, 0.714, 15.231], [3.428, 3.442, 15.754], [7.649, 1.594, 24.078], [10.309, 10.348, 22.975], [3.692, 3.341, 24.458], [8.29, 10.466, 17.824], [6.816, 1.906, 20.046], [6.172, 5.097, 22.688], [6.502, 3.349, 24.503], [1.25, 6.843, 24.503], [4.768, 8.645, 18.623], [8.942, 3.347, 24.443], [1.013, 10.259, 19.39], [3.643, 5.092, 22.502], [1.465, 3.806, 15.772], [0.925, 1.597, 22.693], [6.503, 6.847, 24.502], [8.013, 1.832, 18.342], [6.543, 9.986, 16.922], [1.855, 5.42, 19.968], [5.696, 6.584, 18.191], [1.393, 4.314, 17.655], [0.078, 8.651, 14.9], [4.522, 6.744, 16.293], [3.284, 9.033, 15.99], [7.583, 10.246, 19.758], [9.78, 1.979, 14.354], [6.987, 2.598, 15.641], [0.916, 6.592, 18.499], [4.505, 4.834, 18.613], [7.37, 5.166, 13.89], [2.777, 7.116, 14.124], [3.559, 1.902, 14.055], [8.392, 3.742, 17.327], [4.7, 3.557, 13.207], [5.121, 3.397, 17.009]]}, "structure_after_r2SCAN": {"cell_angstrom": [10.5, 10.5, 30.0], "elements": "O O Si O Si O Si O O O O Si O Si O O Si O O O O O O Si O O O O Si O O O Si Si Si O O Si O O Si O Si O O Si Si O O Si O Si Si O Si Si O O O O O O O O O O O Si O O Si Si O O Hf Hf O O O Hf Hf O O O O Hf Hf O Hf O Hf Hf O O O O O O O Hf Hf O O O O O O O O O Hf Hf O O O Hf Hf O O Hf O Hf O O O O Hf O Hf Hf O Hf Hf O O O O O Hf O Hf O O O O O Dy O Cs O O O Dy O Dy O Cs O Dy Dy O Dy", "tags": "000011001110110101010000001100001000010110110011101011110100011001001010111221221112122122212111212211112111122112121222212221112221122212121221111111111111111111", "positions_angstrom": [[2.664, 7.051, 7.708], [5.564, 3.476, 8.179], [6.219, 0.589, 7.209], [2.446, 10.055, 9.119], [4.275, 4.463, 11.965], [5.937, 0.647, 10.681], [6.163, 3.412, 6.679], [1.375, 8.033, 5.675], [6.706, -0.072, 13.151], [6.782, 6.722, 10.28], [9.788, 8.67, 11.941], [8.824, 4.387, 7.497], [5.202, 5.849, 12.032], [9.656, 2.43, 11.316], [7.292, 1.156, 8.321], [0.622, 6.525, 12.317], [5.41, 6.345, 6.185], [4.119, 7.146, 10.021], [6.736, 7.254, 5.876], [0.186, 10.317, 10.102], [0.376, 8.959, 7.927], [8.032, 5.595, 8.177], [9.531, 3.603, 8.737], [0.558, 3.048, 8.759], [3.46, 4.846, 8.758], [6.916, 9.828, 6.475], [9.417, 3.327, 12.59], [8.269, 2.146, 10.492], [0.179, 8.973, 6.328], [4.008, 6.889, 5.491], [3.392, 2.081, 8.78], [5.607, 4.732, 5.862], [1.909, 5.837, 13.092], [7.649, 8.38, 6.667], [3.836, 6.4, 8.635], [9.908, 4.815, 6.356], [5.872, 1.86, 6.212], [9.548, 10.08, 11.183], [5.21, 6.528, 7.784], [1.201, 7.944, 10.211], [3.154, 7.066, 15.631], [7.77, 8.082, 8.277], [5.403, 7.127, 11.029], [9.363, 6.777, 10.154], [9.162, 8.438, 6.029], [3.307, 0.58, 8.157], [7.998, 6.809, 9.245], [9.784, 0.891, 12.124], [4.75, 0.787, 15.614], [0.934, 4.253, 6.251], [2.761, 5.085, 11.931], [4.21, 3.451, 9.043], [7.36, 0.915, 9.946], [4.129, 0.187, 12.579], [1.09, 9.276, 9.305], [5.533, 10.213, 12.008], [0.987, 2.714, 5.629], [4.58, 3.604, 10.607], [1.383, 4.032, 7.78], [1.86, 5.415, 5.618], [4.829, 0.07, 7.905], [0.525, 2.741, 10.394], [8.158, 10.055, 10.392], [2.594, 0.757, 6.702], [7.766, 3.491, 6.697], [1.256, 4.795, 14.086], [0.278, 0.039, 5.822], [2.464, 6.873, 6.088], [5.55, 8.592, 11.672], [0.528, 1.597, 8.011], [-0.008, 7.398, 11.145], [1.073, 1.298, 6.481], [2.792, -0.016, 18.234], [9.902, 3.14, 20.624], [8.501, 4.758, 20.175], [2.213, 8.084, 23.837], [0.742, 8.087, 22.444], [4.336, 6.319, 20.425], [8.713, 8.095, 22.237], [2.215, 1.082, 23.837], [8.594, 8.107, 20.137], [2.315, 2.53, 19.957], [7.401, 6.479, 19.528], [1.067, 9.835, 24.258], [0.095, 1.044, 18.432], [2.214, 4.58, 23.835], [10.131, 2.833, 22.722], [9.794, 3.397, 15.668], [7.468, 4.586, 23.821], [3.512, 6.333, 24.207], [4.877, 6.334, 22.732], [3.514, 0.926, 20.056], [3.511, 9.833, 24.212], [7.255, 3.264, 19.669], [9.813, 6.448, 20.524], [8.708, 0.087, 15.619], [8.714, 1.084, 22.239], [1.223, 1.789, 14.512], [0.746, 4.583, 22.438], [4.875, 9.834, 22.734], [0.591, 2.925, 19.078], [9.601, 8.576, 18.242], [4.812, 9.907, 20.619], [2.202, 9.94, 20.601], [3.459, 8.088, 22.251], [6.586, 4.574, 16.914], [10.032, 9.551, 20.615], [4.846, 2.552, 20.632], [5.071, 1.164, 18.483], [5.989, 8.085, 22.438], [4.878, 2.833, 22.731], [3.443, 4.367, 20.143], [9.54, 4.532, 18.467], [5.991, 1.082, 22.445], [1.789, 6.598, 16.385], [10.132, 6.334, 22.72], [4.352, 9.802, 17.16], [8.764, 6.338, 24.19], [6.321, 9.832, 24.256], [7.466, 8.086, 23.823], [8.717, 4.586, 22.236], [3.519, 8.229, 20.105], [1.067, 2.834, 24.258], [8.762, 9.837, 24.2], [3.463, 1.081, 22.251], [1.824, 7.902, 19.07], [6.686, 0.397, 15.07], [3.318, 3.122, 15.653], [7.469, 1.083, 23.827], [10.129, 9.837, 22.724], [3.511, 2.83, 24.207], [8.267, 10.069, 17.608], [6.603, 1.369, 19.804], [5.991, 4.586, 22.437], [6.322, 2.838, 24.252], [1.07, 6.332, 24.253], [4.646, 8.253, 18.417], [8.762, 2.836, 24.192], [0.852, 9.743, 19.148], [3.463, 4.58, 22.251], [1.372, 3.573, 15.588], [0.745, 1.085, 22.442], [6.323, 6.336, 24.251], [7.672, 1.4, 18.032], [6.51, 9.594, 16.715], [1.681, 5.001, 19.77], [5.524, 6.141, 18.073], [1.299, 3.937, 17.498], [0.639, 8.998, 14.712], [4.504, 6.361, 16.11], [3.354, 8.712, 15.836], [7.487, 9.828, 19.53], [9.526, 1.866, 14.278], [7.131, 2.276, 15.287], [0.744, 6.134, 18.26], [4.329, 4.353, 18.395], [7.313, 5.18, 13.98], [2.789, 6.901, 13.971], [3.438, 1.721, 13.941], [8.234, 3.322, 17.156], [4.516, 3.464, 13.173], [5.025, 2.968, 16.85]]}, "notes_on_the_results": {"known_limit": "Where our DFT code holds a lanthanide's 4f shell in the core, it uses pslibrary's PAW files with an added f projector. That projector was set by agreement with VASP, so a repeat in VASP isn't wholly independent. "}, "run_times": ["melt and quench of 2 cells with the learned potential PET-MAD, 64 runs (162 atoms): 1,912 to 5,877 s each on 4 vCPUs (AMD EPYC, Intel Xeon).", "r²SCAN relaxation in our DFT code, 126 runs (162 atoms): 134 to 1,678 s each on 16 vCPUs (AMD EPYC, Intel Xeon).", "HSE06 single point in our DFT code, 4 runs (162 atoms): 499 to 772 s each on 16 vCPUs (AMD EPYC)."]}